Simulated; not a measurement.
{"formula": "MnRhPd2", "space_group": "P4/mmm", "property": "relaxed structure and formation energy", "method": {"name": "r²SCAN", "program": "dft", "known_error": "On magnetic metals in our tests, it missed measured formation enthalpies by 0.08 eV per atom and volumes by 2% on average. Its competing phases and elements may have used any of our builds. Put on one zero, their energies agreed within 0.13 meV per atom in nine of ten, but about one magnetic run in fifty ended in another state."}, "notes": ["A learned potential took the relaxation's first steps, and DFT finished it. No distortion of lower symmetry was looked for, except any that an order of spins or orbitals brings, so the crystal may be unstable against one.", "The hull is built from a list of measured and predicted phases of these elements, in the same method. Most of those were relaxed by a learned potential and then loosely by DFT, which in a few left the potential's cell as it was.", "In our tests the cohesive energies of 22 transition metals missed by 0.4 eV per atom on average, and a compound carries its elements' errors in proportion.", "The states at the Fermi level are averaged over about 0.1 eV.", "Our list of phases has no other structure of this formula, so none was compared.", "r²SCAN can give a metal moments that are too large, or that the real one lacks, and can choose the wrong order."], "values": {"formation_energy_eV_per_atom": -0.241, "energy_above_hull_meV_per_atom": 100, "cohesive_energy_eV_per_atom": 4.46, "band_gap_eV": 0.0, "states_at_fermi_level_per_eV_per_atom": 0.98, "unenhanced_sommerfeld_coefficient_mJ_per_K2_per_mol_of_atoms": 2.3, "density_g_per_cm3": 10.64, "volume_Å3_per_atom": 14.47, "magnetic_order": "antiferromagnetic", "kind_of_order_is_decided_in_this_method": true, "net_moment_μB_per_formula_unit": 0.0, "dimensions_of_bonding": 3, "is_polar": false, "nearest_neighbours_Å": {"Mn–Rh": 2.73, "Pd–Pd": 2.73}, "neighbours": {"Mn": "4 Rh at 2.73 Å and 8 Pd at 2.74 Å [cuboctahedron]", "Rh": "4 Mn at 2.73 Å and 8 Pd at 2.74 Å [cuboctahedron]", "Pd": "4 Pd at 2.73 Å, 4 Mn at 2.74 Å and 4 Rh at 2.74 Å [cuboctahedron]"}, "shortest_distances_of_other_pairs_Å": {"Mn–Mn": 3.86, "Rh–Rh": 3.86}, "lowest_mixture_of_other_formulas": [{"formula": "MnPd2", "space_group": "Pnma", "share_of_atoms": 0.75, "formation_energy_eV_per_atom": -0.454, "structure_is_from": "the Materials Project"}, {"formula": "Rh", "share_of_atoms": 0.25}], "energy_above_that_mixture_meV_per_atom": 100}, "structure": {"cell": {"a": 3.855, "c": 3.893}, "sites": [["Mn", "1a", 0, 0, 0], ["Rh", "1c", 0.5, 0.5, 0], ["Pd", "2e", 0, 0.5, 0.5]], "relaxed_in": "r²SCAN", "before_relaxation": {"source": "a calculated one from the Alexandria database", "space_group": "P4/mmm", "cell": {"a": 3.879, "c": 3.904}, "sites": [["Mn", "1a", 0, 0, 0], ["Rh", "1c", 0.5, 0.5, 0], ["Pd", "2e", 0, 0.5, 0.5]]}}, "notes_on_the_results": {"notes": ["The formation energy is relative to antiferromagnetic δ-Mn (lower in r²SCAN than its usual form), fcc Rh and fcc Pd (ferromagnetic in r²SCAN, unlike the real metal; the moments lower that metal by about 10 meV per Pd atom)."]}, "run_times": {"relaxation_and_ground_state": ["The learned potential PET-OMat, first guess at the structure, which DFT may not use (4 atoms): 8 s on 4 vCPUs (Intel Xeon).", "r²SCAN single point, 12 runs (spin-polarised): from 4 s (4 atoms, 150 k-points) to 36 s (8 atoms, 360 k-points, light settings) on 4 vCPUs, summing to 2.7 min.", "r²SCAN relaxation (4 atoms, 640 k-points, spin-polarised, 5 steps): 15 s on 4 vCPUs (Intel Xeon).", "r²SCAN relaxation, 2 runs (spin-polarised): 23 s (8 atoms, 810 k-points, 4 steps) and 26 s (4 atoms, 3,456 k-points, 6 steps) on 16 vCPUs (Intel Xeon).", "r²SCAN single point with band energies (8 atoms, 810 k-points, bands at 175 k-points, spin-polarised): 27 s on 16 vCPUs (Intel Xeon).", "Together these used 33 vCPU-minutes."]}}